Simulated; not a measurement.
{"formula": "MoN", "space_group": "P6_3/mmc", "property": "shifts of the vibrations at Γ with pressure", "method": {"name": "harmonic modes at Γ, from force constants by perturbation theory in r²SCAN, in cells with 2% less and more volume, with the shape and atoms relaxed", "program": "The DFT code, with our own scripts for the modes and their slopes", "known_error": "In our only test on a metal, Sb, the slope was nearly twice the measured one, while in 14 insulators without moments, half of 62 measured slopes, all under 10 cm⁻¹ per GPa, were met within 0.4."}, "notes": ["A Grüneisen parameter is −d ln ν/d ln V, and a slope is that times the frequency over the bulk modulus, both at zero pressure and 0 K.", "In our tests, two codes' Grüneisen parameters differed by up to 0.15 for lines above 170 cm⁻¹, and mostly by up to 0.4 for those from 90 to 150, and none under 90 was compared. For a line near 90 cm⁻¹ that pressure softens fast, they were −5.9 and −4.4.", "The k-points can move a metal's low modes far: in our tests a denser mesh raised one by half in one metal, and made a large imaginary one real in another.", "The remaining notes are on the crystal's structure and ground state.", "A measured crystal that otherwise matches it is reported with a distortion to a lower symmetry, which the calculated one lacks."], "caution": "Some of these results are doubtful; see the notes after them.", "values": {"highest_mode_slope_cm-1_per_GPa": 3.6, "highest_mode_gruneisen_parameter": 2.18, "least_gruneisen_parameter_of_modes_from_50_cm-1": 1.74, "modes": [{"frequency_cm-1": 150, "symmetry": "E2u", "allowed_in": "neither Raman nor infrared", "gruneisen_parameter": 2.5, "slope_cm-1_per_GPa": 1.0, "kinetic_energy_and_motion": "Mo 100%"}, {"frequency_cm-1": 327, "symmetry": "B2u", "allowed_in": "neither Raman nor infrared", "gruneisen_parameter": 1.77, "slope_cm-1_per_GPa": 1.6, "kinetic_energy_and_motion": "Mo 100%"}, {"frequency_cm-1": 381, "symmetry": "A2u", "allowed_in": "infrared", "gruneisen_parameter": 4.27, "slope_cm-1_per_GPa": 4.4, "kinetic_energy_and_motion": "N 87%; stretches Mo–N"}, {"frequency_cm-1": 478, "symmetry": "E1u", "allowed_in": "infrared", "gruneisen_parameter": 1.92, "slope_cm-1_per_GPa": 2.5, "kinetic_energy_and_motion": "N 87%; stretches Mo–N"}, {"frequency_cm-1": 525, "symmetry": "E2g", "allowed_in": "Raman", "gruneisen_parameter": 1.74, "slope_cm-1_per_GPa": 2.5, "kinetic_energy_and_motion": "N 100%"}, {"frequency_cm-1": 610, "symmetry": "B1g", "allowed_in": "neither Raman nor infrared", "gruneisen_parameter": 2.18, "slope_cm-1_per_GPa": 3.6, "kinetic_energy_and_motion": "N 100%; stretches Mo–N"}], "bulk_modulus_GPa": 367, "percent_change_of_axes_for_1_percent_of_volume": {"a": 0.38, "c": 0.23}}, "measured": ["Measured on MoN (hexagonal delta, P63mc): bulk modulus 335 GPa (powder, synchrotron XRD in diamond-anvil cell).", "Measured on MoN (P63mc): bulk modulus 345 GPa (powder, synchrotron X-ray diffraction in a diamond anvil cell)."], "structure": {"cell": {"a": 2.847, "c": 5.673}, "sites": [["Mo", "2a", 0, 0, 0], ["N", "2c", "1/3", "2/3", 0.25]], "relaxed_in": "r²SCAN", "starting_structure": "a calculated one from the Materials Project"}, "ground_state": {"method": "r²SCAN", "program": "dft", "energy_above_hull_meV_per_atom": 60, "magnetic_order": "none"}, "notes_on_the_results": {"notes": ["If it's really a metal, free electrons largely hide the infrared lines.", "Its harmonic spectrum, by frozen waves, has a mode of 225i cm⁻¹ at M, so the crystal may distort at 0 K, and all of this is for the undistorted structure.", "The remaining notes are on the crystal's structure and ground state.", "Another structure of this formula, a measured one (COD 1532798) in space group P6_3mc, lies 27 meV per atom below the crystal."]}, "run_times": {"this_property": ["r²SCAN relaxation in a fixed cell, 7 runs (4 atoms, 6,348 k-points, 1 step): 5 to 8 s each on 16 vCPUs (AMD EPYC), summing to 48 s.", "r²SCAN DFPT Γ-point phonons with their ground state, 3 runs (4 atoms, 6,348 k-points): 1.9 to 2.3 min each on 16 vCPUs (AMD EPYC), summing to 6.1 min.", "Together these used 1.8 vCPU-hours."]}}